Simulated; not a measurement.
{"molecule": "NiHBr", "what": "How bromohydridonickel ionises, takes up an electron and breaks into ions, in the gas", "formula": "HBrNi", "about": "Each species is calculated as one molecule in vacuum, in its lowest form found. Molecules are chosen to fill series, and some have never been made.", "series": ["The ions of MHBr, in the gas", "The ions of NiBrX, in the gas", "The ions of NiHX, in the gas", "The ions of NiH₂₋ₙBrₙ, in the gas", "Ions by the loss of H from MHBr, in the gas", "Ions by the loss of X from NiBrX, in the gas", "Ions by the loss of H from NiHX, in the gas", "Ions by the loss of Br from MHBr, in the gas", "Ions by the loss of Br from NiBrX, in the gas", "Ions by the loss of X from NiHX, in the gas"], "method": {"program": "PySCF 2.15.1, with density fitting. Our own code converges most of its orbitals, by direct minimisation, moves the atoms, and does some of its sums in a faster order.", "structures": "Relaxed in ωB97X-D3(BJ) and def2-TZVP (def2-SVP on C and H past 12 atoms), with core potentials beyond Kr, and with diffuse s and p functions for an anion. Differences of its forces gave the harmonic vibrations. Hirshfeld's charges and spins rest on spherical, spin-restricted Hartree–Fock atoms in their ground configurations, with fractional fillings.", "search": "A neutral's shapes, conformers and spins were searched with the learned potential OrbMol-v2, and then with DFT. Each ion was relaxed in its likely spins, first in def2-SVP, from the neutral's structure, from forms that the potential proposed and, with up to 8 atoms, from stretched and bent ones. It's the lowest form that any start reached, even if its bonds changed. Other isomers weren't searched for, and may lie lower.", "energies": "Differences of single points on those structures, with all electrons and scalar relativity (X2C), in x2c-TZVPPall with diffuse s, p and d functions (on H, x2c-TZVPall with a diffuse s). Each electronic state is the lowest found in ωB97X-D3(BJ), and the other methods start from it. Open shells are unrestricted, and so is a singlet where that was found to lower it. The main method is ωB97M-V, whose VV10 term is added after convergence, and B2GP-PLYP is a double hybrid. Each species has the spin that is lowest in ωB97M-V, unless all three other functionals put another lower. PBE0, and r²SCAN more so, tend to spread a hole or an extra electron too widely, which makes such ions too stable. An anion counts only if it holds its electron, in ωB97M-V and at its own structure, since the energy of one that doesn't depends on the basis.", "CCSD(T)": "On BHandHLYP's determinant of the same state, in x2c-QZVPPall with diffuse s to f functions (on H, x2c-TZVPPall with diffuse s and p). The empty orbitals are cut to the natural ones with fillings over about 10⁻⁴, and MP2 adds the rest. The valence is correlated, with the outer core of groups 1 to 12 and the filled d shell of groups 13 and 14. It isn't extrapolated to a complete basis.", "shared_terms": "Every method's value includes the same spin–orbit shift, from two-component X2C with Boettger's screening, in a split-valence basis, with 30% exact and 70% non-collinear Slater exchange, whose spin part is scaled where a transition metal's spin would otherwise change. In tests that scaling itself lowered a state by up to 0.14 eV (2% of an ionisation energy), and which states had it isn't recorded. The shift can also miss much of a degenerate level's lowering, which matters most in small radicals of heavy metals. Adiabatic values and thresholds are for 0 K, with the same unscaled zero-point energies. Vertical ones have none. An affinity is positive where the anion lies below the neutral.", "neutrals_whose_search_was_refined_in_PBE0-D3(BJ)_in_dft": ["NiHBr", "NiBr"]}, "checks_against_measurements": ["On 24 measured vertical ionisation energies of transition metals' compounds (d⁰ and d¹⁰ halides and oxides, metallocenes and two carbonyls), ωB97M-V is off by a mean of 0.22 eV (2.3%), which passes the limit of 5% that was set beforehand, as do its trends. It had no case like this one, so this counts as unchecked.", "On 23 measured adiabatic ionisation energies of transition metals' compounds (small oxides, carbonyls, Cp compounds and three monofluorides), ωB97M-V is off by a mean of 0.22 eV (2.9%), which passes the limit of 5% that was set beforehand, as do its trends. It had no case like this one, so this counts as unchecked.", "On 36 measured adiabatic electron affinities of transition metals' compounds (mostly oxides and carbonyls, with only two halides), ωB97M-V is off by a mean of 0.20 eV (9.8%), which passes the limit of 12% that was set beforehand, as do its trends. It had no case like this one, so this counts as unchecked.", "On 14 measured vertical detachment energies (two thirds of them of metal halides' closed-shell anions), ωB97M-V is off by a mean of 0.13 eV (2.7%), but that is too few to judge. It gave no value for 1 more. Its mean signed error is -2.0%, and its largest is 0.22 eV. Its differences between related molecules are 17% off, and 5 of the 5 that are clearly not zero have the right sign. The other methods' mean errors are PBE0-D3(BJ) 11.1% on 14, r²SCAN-D4 15.0% on 14, B2GP-PLYP-D3(BJ) 5.4% on 14, CCSD(T) 1.2% on 14.", "On 16 measured thresholds of dissociative ionisation (of halomethanes, three hydrides and three carbonyls), ωB97M-V is off by a mean of 0.25 eV (2.1%), which passes the limit of 3% that was set beforehand, as do its trends. It had no case like this one, so this counts as unchecked.", "Vertical affinities and the other thresholds have no check of their own."], "check_of_the_search": "120 of these molecules, of up to 25 atoms, were drawn at random and calculated again from other starts, with twice the search. Of 63 main-group ones, 59 kept their ionisation energies and adiabatic affinity within 0.05 eV (about 0.5% of an ionisation energy), and in 1 a value changed by over 0.2 eV or only one search found the ion. Of 57 with a transition metal, 54 kept their ionisation energies and adiabatic affinity within 0.05 eV (about 0.5% of an ionisation energy), and in none a value changed by over 0.2 eV or only one search found the ion.", "check_in_a_second_code": "Psi4 1.11 repeated ωB97M-V's single points for 56 small molecules drawn at random, from its own first guess and with no search for the electronic state. Of 99 adiabatic ionisation energies and affinities, 88 agree within 0.02 eV (about 0.2% of an ionisation energy, or 1% of an affinity), and 9 differ by over 0.1 eV. In 8 of those Psi4's total energies are the higher, as they would be if it stopped in a higher state. The median difference is 0.3 meV. ", "doubts": ["Some of these results are doubtful; see the notes after them."], "ionisation": {"vertical_ionisation_energy": {"eV": {"ωB97M-V": 10.3, "PBE0-D3(BJ)": 10.28, "r²SCAN-D4": 10.2, "B2GP-PLYP-D3(BJ)": 10.4, "CCSD(T)": 10.37}, "agreement": "They agree on its sign, and span 0.20 eV (2% of ωB97M-V's).", "of_which_eV": {"spin–orbit": -0.12}}, "adiabatic_ionisation_energy": {"the_ion_is": "rearranged", "eV": {"ωB97M-V": 8.16, "PBE0-D3(BJ)": 8.28, "r²SCAN-D4": 8.83, "B2GP-PLYP-D3(BJ)": 7.78, "CCSD(T)": 8.19}, "agreement": "They agree on its sign, and span 1.05 eV (13% of ωB97M-V's).", "of_which_eV": {"zero-point": 0.05, "spin–orbit": -0.01}}, "the_ion's_relaxation_from_the_neutral's_structure_in_ωB97M-V_eV": -2.3, "the_orbital_that_is_emptied_in_ωB97M-V": {"percent_on": {"Br 4p": 92, "Ni 3d": 7}, "rms_radius_Å": 1.4, "without_that_electron_it_is_a": "quartet"}, "notes": ["NiHBr⁺ has 1 stretched or broken Ni–H bond (2.97 Å) and 1 new Br–H contact at a bonding distance (1.43 Å).", "A spectrum is unlikely to show the adiabatic value, since that form is so unlike the neutral, and a barrier may lie between them.", "In the search's def2-SVP, the lowest form with the neutral's bonds is a quartet 2.2 eV higher, which may not be a minimum."]}, "attachment": {"vertical_electron_affinity": {"eV": {"ωB97M-V": 2.38, "PBE0-D3(BJ)": 2.26, "r²SCAN-D4": 2.23, "B2GP-PLYP-D3(BJ)": 2.84, "CCSD(T)": 2.47}, "agreement": "They agree on its sign, and span 0.61 eV (26% of ωB97M-V's).", "of_which_eV": {"spin–orbit": 0.01}}, "adiabatic_electron_affinity": {"eV": {"ωB97M-V": 2.61, "PBE0-D3(BJ)": 2.46, "r²SCAN-D4": 2.39, "B2GP-PLYP-D3(BJ)": 3.05, "CCSD(T)": 2.67}, "agreement": "They agree on its sign, and span 0.66 eV (25% of ωB97M-V's).", "of_which_eV": {"zero-point": -0.02, "spin–orbit": 0.01}}, "anion's_vertical_detachment_energy": {"eV": {"ωB97M-V": 2.71, "PBE0-D3(BJ)": 2.57, "r²SCAN-D4": 2.6, "B2GP-PLYP-D3(BJ)": 3.07, "CCSD(T)": 2.74}, "agreement": "They agree on its sign, and span 0.50 eV (18% of ωB97M-V's).", "of_which_eV": {"spin–orbit": 0.01}}, "the_ion's_relaxation_from_the_neutral's_structure_in_ωB97M-V_eV": -0.24, "the_extra_electron's_orbital_in_the_relaxed_anion_in_ωB97M-V": {"percent_on": {"Ni 3d": 65, "Ni 4s": 32}, "rms_radius_Å": 1.3, "without_that_electron_it_is_a": "triplet"}}, "breaking": {"a_threshold_is": "The least energy that an electron has to bring, for two parts at rest in their lowest forms. An ion can appear later than that, since no barrier or rate of breaking is calculated, and attachment happens only at the molecule's resonances, which aren't calculated either. A negative threshold means that the step gives out energy. To break a bond into neutrals or an ion pair, an electron usually has to excite the molecule first, which can take several eV more than the energy given. Only the breaks that are listed were calculated, and another, such as one within a ligand or the loss of H2 or HX, may need less.", "breaks": [{"parts": [{"species": "NiBr", "name": "nickel monobromide", "spins": {"NiBr": "doublet", "NiBr⁺": "triplet", "NiBr⁻": "triplet"}, "in_ωB97M-V_eV": {"adiabatic ionisation energy": 9.01, "adiabatic electron affinity": 1.35}}, {"species": "H", "name": "hydrogen atom", "spins": {"H": "doublet", "H⁺": "singlet", "H⁻": "singlet"}, "in_ωB97M-V_eV": {"adiabatic ionisation energy": 13.45, "adiabatic electron affinity": 0.76}}], "thresholds": [{"bond dissociation energy at 0 K": "NiHBr → NiBr + H", "eV": {"ωB97M-V": 2.26, "PBE0-D3(BJ)": 2.31, "r²SCAN-D4": 2.65, "B2GP-PLYP-D3(BJ)": 1.78, "CCSD(T)": 2.31}, "agreement": "They agree on its sign, and span 0.87 eV (38% of ωB97M-V's).", "of_which_eV": {"zero-point": -0.14, "spin–orbit": -0.03}}, {"dissociative ionisation": "e⁻ + NiHBr → NiBr⁺ + H + 2 e⁻", "eV": {"ωB97M-V": 11.27, "PBE0-D3(BJ)": 11.15, "r²SCAN-D4": 11.2, "B2GP-PLYP-D3(BJ)": 11.34, "CCSD(T)": 11.37}, "agreement": "They agree on its sign, and span 0.22 eV (2% of ωB97M-V's).", "of_which_eV": {"zero-point": -0.14, "spin–orbit": -0.05}, "dissociation_energy_of_NiHBr⁺_into_these_in_ωB97M-V_eV": 3.12}, {"dissociative ionisation": "e⁻ + NiHBr → NiBr + H⁺ + 2 e⁻", "eV": {"ωB97M-V": 15.71, "PBE0-D3(BJ)": 15.95, "r²SCAN-D4": 16.25, "B2GP-PLYP-D3(BJ)": 15.36, "CCSD(T)": 15.91}, "agreement": "They agree on its sign, and span 0.89 eV (6% of ωB97M-V's).", "of_which_eV": {"zero-point": -0.14, "spin–orbit": -0.03}, "dissociation_energy_of_NiHBr⁺_into_these_in_ωB97M-V_eV": 7.55}, {"dissociative attachment": "e⁻ + NiHBr → NiBr⁻ + H", "eV": {"ωB97M-V": 0.91, "PBE0-D3(BJ)": 0.87, "r²SCAN-D4": 0.99, "B2GP-PLYP-D3(BJ)": 1.16, "CCSD(T)": 0.97}, "agreement": "They agree on its sign, and span 0.29 eV (32% of ωB97M-V's).", "of_which_eV": {"zero-point": -0.15, "spin–orbit": 0.0}, "dissociation_energy_of_NiHBr⁻_into_these_in_ωB97M-V_eV": 3.52}, {"dissociative attachment": "e⁻ + NiHBr → NiBr + H⁻", "eV": {"ωB97M-V": 1.5, "PBE0-D3(BJ)": 1.73, "r²SCAN-D4": 1.97, "B2GP-PLYP-D3(BJ)": 1.27, "CCSD(T)": 1.59}, "agreement": "They agree on its sign, and span 0.70 eV (47% of ωB97M-V's).", "of_which_eV": {"zero-point": -0.14, "spin–orbit": -0.03}, "dissociation_energy_of_NiHBr⁻_into_these_in_ωB97M-V_eV": 4.11}, {"ion pair": "e⁻ + NiHBr → NiBr⁺ + H⁻ + e⁻", "eV": {"ωB97M-V": 10.51, "PBE0-D3(BJ)": 10.56, "r²SCAN-D4": 10.52, "B2GP-PLYP-D3(BJ)": 10.83, "CCSD(T)": 10.65}, "agreement": "They agree on its sign, and span 0.32 eV (3% of ωB97M-V's).", "of_which_eV": {"zero-point": -0.14, "spin–orbit": -0.05}}]}, {"parts": [{"species": "NiH", "name": "nickel monohydride", "spins": {"NiH": "doublet", "NiH⁺": "triplet", "NiH⁻": "triplet"}, "in_ωB97M-V_eV": {"adiabatic ionisation energy": 8.58, "adiabatic electron affinity": 0.34}}, {"species": "Br", "name": "bromine atom", "spins": {"Br": "doublet", "Br⁺": "triplet", "Br⁻": "singlet"}, "in_ωB97M-V_eV": {"adiabatic ionisation energy": 11.71, "adiabatic electron affinity": 3.23}}], "thresholds": [{"bond dissociation energy at 0 K": "NiHBr → NiH + Br", "eV": {"ωB97M-V": 2.75, "PBE0-D3(BJ)": 2.94, "r²SCAN-D4": 3.18, "B2GP-PLYP-D3(BJ)": 3.22, "CCSD(T)": 2.8}, "agreement": "They agree on its sign, and span 0.47 eV (17% of ωB97M-V's).", "of_which_eV": {"zero-point": -0.04, "spin–orbit": -0.15}}, {"dissociative ionisation": "e⁻ + NiHBr → NiH⁺ + Br + 2 e⁻", "eV": {"ωB97M-V": 11.33, "PBE0-D3(BJ)": 11.44, "r²SCAN-D4": 11.72, "B2GP-PLYP-D3(BJ)": 11.36, "CCSD(T)": 11.39}, "agreement": "They agree on its sign, and span 0.39 eV (3% of ωB97M-V's).", "of_which_eV": {"zero-point": -0.04, "spin–orbit": -0.15}, "dissociation_energy_of_NiHBr⁺_into_these_in_ωB97M-V_eV": 3.17}, {"dissociative ionisation": "e⁻ + NiHBr → NiH + Br⁺ + 2 e⁻", "eV": {"ωB97M-V": 14.46, "PBE0-D3(BJ)": 14.69, "r²SCAN-D4": 14.99, "B2GP-PLYP-D3(BJ)": 14.89, "CCSD(T)": 14.48}, "agreement": "They agree on its sign, and span 0.53 eV (4% of ωB97M-V's).", "of_which_eV": {"zero-point": -0.04, "spin–orbit": -0.2}, "dissociation_energy_of_NiHBr⁺_into_these_in_ωB97M-V_eV": 6.3}, {"dissociative attachment": "e⁻ + NiHBr → NiH⁻ + Br", "eV": {"ωB97M-V": 2.4, "PBE0-D3(BJ)": 2.47, "r²SCAN-D4": 2.57, "B2GP-PLYP-D3(BJ)": 2.84, "CCSD(T)": 2.37}, "agreement": "They agree on its sign, and span 0.47 eV (20% of ωB97M-V's).", "of_which_eV": {"zero-point": -0.07, "spin–orbit": -0.16}, "dissociation_energy_of_NiHBr⁻_into_these_in_ωB97M-V_eV": 5.01}, {"dissociative attachment": "e⁻ + NiHBr → NiH + Br⁻", "eV": {"ωB97M-V": -0.48, "PBE0-D3(BJ)": -0.32, "r²SCAN-D4": -0.15, "B2GP-PLYP-D3(BJ)": -0.01, "CCSD(T)": -0.46}, "agreement": "They leave its sign open, as one is within 0.05 eV of zero, and span 0.47 eV (98% of ωB97M-V's).", "of_which_eV": {"zero-point": -0.04, "spin–orbit": 0.0}, "dissociation_energy_of_NiHBr⁻_into_these_in_ωB97M-V_eV": 2.12}, {"ion pair": "e⁻ + NiHBr → NiH⁺ + Br⁻ + e⁻", "eV": {"ωB97M-V": 8.1, "PBE0-D3(BJ)": 8.18, "r²SCAN-D4": 8.39, "B2GP-PLYP-D3(BJ)": 8.13, "CCSD(T)": 8.13}, "agreement": "They agree on its sign, and span 0.29 eV (4% of ωB97M-V's).", "of_which_eV": {"zero-point": -0.04, "spin–orbit": 0.01}}]}], "notes": ["In ωB97M-V the lowest dissociative ionisation here is e⁻ + NiHBr → NiBr⁺ + H + 2 e⁻, at 11.27 eV. It's the lowest in the other methods too.", "In ωB97M-V the lowest dissociative attachment here is e⁻ + NiHBr → NiH + Br⁻, at -0.48 eV. It's the lowest in the other methods too."]}, "structures": [{"species": "NiHBr", "spin": "triplet", "⟨S²⟩_in_ωB97M-V": 2.01, "spins_relaxed": ["singlet", "triplet"], "electronic_energies_of_other_low_spins_over_this_one_eV": {"singlet": {"ωB97M-V": 0.5, "PBE0-D3(BJ)": 0.52, "r²SCAN-D4": 0.44, "B2GP-PLYP-D3(BJ)": 0.69, "note": "This is a mixture of spins (⟨S²⟩ is 0.74 in ωB97M-V), so the pure singlet's gap may differ much."}}, "in_ωB97X-D3(BJ)": {"parts": [{"part": "Ni", "count": 1, "Hirshfeld_charge_e": 0.39, "Hirshfeld_spin": 1.81}, {"part": "H", "count": 1, "distances_Å": {"Ni–H": 1.513}, "Hirshfeld_charge_e": -0.12, "Hirshfeld_spin": 0.08}, {"part": "Br", "count": 1, "distances_Å": {"Ni–Br": 2.255}, "Hirshfeld_charge_e": -0.27, "Hirshfeld_spin": 0.11}], "angles_degrees": {"Br–Ni–H": [150]}, "zero_point_energy_eV": 0.158, "harmonic_wavenumbers_cm⁻¹": "281 333 1933", "atoms_Å": "Ni 0.000 0.000 0.000; H 1.474 0.250 0.233; Br -1.936 0.555 -1.014"}}, {"species": "NiHBr⁺", "spin": "doublet", "⟨S²⟩_in_ωB97M-V": 0.75, "spins_relaxed": ["doublet", "quartet"], "starts_relaxed": {"by the learned potential": 28, "by DFT": 15}, "in_ωB97X-D3(BJ)": {"parts": [{"part": "Ni", "count": 1, "Hirshfeld_charge_e": 0.6, "Hirshfeld_spin": 0.98}, {"part": "H", "count": 1, "distances_Å": {"Ni–H": 2.965}, "Hirshfeld_charge_e": 0.17, "Hirshfeld_spin": 0.0}, {"part": "Br", "count": 1, "distances_Å": {"Ni–Br": 2.4}, "Hirshfeld_charge_e": 0.23, "Hirshfeld_spin": 0.01}], "angles_degrees": {"Br–Ni–H": [28]}, "zero_point_energy_eV": 0.206, "harmonic_wavenumbers_cm⁻¹": "192 510 2627", "atoms_Å": "Ni 0.000 0.000 0.000; H 0.717 2.370 -1.632; Br -0.570 1.758 -1.531"}}, {"species": "NiHBr⁻", "spin": "doublet", "⟨S²⟩_in_ωB97M-V": 0.76, "spins_relaxed": ["doublet", "quartet"], "starts_relaxed": {"by the learned potential": 24, "by DFT": 9}, "in_ωB97X-D3(BJ)": {"parts": [{"part": "Ni", "count": 1, "Hirshfeld_charge_e": -0.24, "Hirshfeld_spin": 1.01}, {"part": "H", "count": 1, "distances_Å": {"Ni–H": 1.538}, "Hirshfeld_charge_e": -0.24, "Hirshfeld_spin": -0.01}, {"part": "Br", "count": 1, "distances_Å": {"Ni–Br": 2.331}, "Hirshfeld_charge_e": -0.52, "Hirshfeld_spin": 0.0}], "angles_degrees": {"Br–Ni–H": [180]}, "zero_point_energy_eV": 0.177, "harmonic_wavenumbers_cm⁻¹": "246 446 448 1716", "atoms_Å": "Ni 0.000 0.000 0.000; H 1.470 0.007 0.451; Br -2.228 -0.019 -0.686"}}], "notes_on_the_results": {"doubts": ["The methods disagree on the spin of NiBr⁺: the singlet is lower in B2GP-PLYP-D3(BJ), by up to 0.05 eV. The relaxed NiBr⁺ is taken as the triplet in every method.", "The methods disagree on the spin of NiBr⁻: the singlet is lower in B2GP-PLYP-D3(BJ), by up to 0.55 eV. The relaxed NiBr⁻ is taken as the triplet in every method.", "In B2GP-PLYP-D3(BJ), NiBr⁻ slid away from the electronic state that it started in.", "In the reference determinant of B2GP-PLYP-D3(BJ), NiH is a mixture of spins (⟨S²⟩ is 1.41, against 0.75 for a pure doublet), which makes B2GP-PLYP-D3(BJ) less sure.", "The methods disagree on the spin of NiH⁻: the singlet is lower in B2GP-PLYP-D3(BJ), by up to 0.58 eV. The relaxed NiH⁻ is taken as the triplet in every method."]}, "run_times": ["ωB97X-D3(BJ) relaxations of a neutral species, with its vibrations, and its single points in four functionals and with spin–orbit coupling, and its ions at that structure, its Hartree–Fock orbitals and its dipole in small fields, in PySCF, 5 runs (1 to 3 atoms): 6 to 947 s each on 4 vCPUs (AMD EPYC).", "CCSD(T) in a quadruple-zeta basis, in PySCF, 6 runs (2 to 3 atoms): 86 to 491 s each on 8 vCPUs (AMD EPYC, Intel Xeon).", "search over the ions' shapes, conformers and spins, with the learned potential OrbMol-v2 (3 atoms): 28 s on 4 vCPUs (AMD EPYC).", "ωB97X-D3(BJ) relaxations of a cation, with its vibrations, and its single points in four functionals and with spin–orbit coupling, in PySCF, 5 runs (1 to 3 atoms): 4 to 534 s each on 4 vCPUs (AMD EPYC, Intel Xeon).", "ωB97X-D3(BJ) relaxations of an anion, with its vibrations, and its single points in four functionals and with spin–orbit coupling, in PySCF, 5 runs (1 to 3 atoms): 4 to 457 s each on 4 vCPUs (AMD EPYC, Intel Xeon).", "CCSD(T) in a quadruple-zeta basis, in PySCF, 9 runs (1 to 2 atoms): 4 to 55 s each on 4 vCPUs (AMD EPYC, Intel Xeon).", "search over shapes, conformers and spins, with the learned potential OrbMol-v2 (2 atoms): 8 s on 4 vCPUs (Intel Xeon)."]}